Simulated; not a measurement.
{"material": "amorphous SiO₂/largely crystalline HfO₂ with an oxide layer of 50% Bi and 50% La", "family": "dipole layers between amorphous silica and largely crystalline hafnia", "design": {"dopant": "La", "codopant": "Bi", "share": 50}, "added_cations_1e14_per_cm2": {"Bi": 3.63, "La": 3.63}, "method": "Learned potentials made this structure. NEP89 quenched the two films, and PET-MAD relaxed them, and then, with every mass set to 25 u, melted the middle of the stack at 5000 K, held it at 3200 K for 4.5 ps, cooled it to 1400 K in 9 ps and then to 100 K, and relaxed it. r²SCAN at 500 eV (PAW, Γ point, dipole correction) then relaxed it for up to 12 steps, towards 0.12 eV/Å. Atoms tagged 0 stayed where the potentials put them, and those tagged 2 moved as one body. The undoped stacks' and crystalline oxides' values were calculated beforehand in the DFT code, with the same PAW files. A threshold shift is the vacuum step of a blank, which is the same stack with a layer of HfO₂, less this stack's.", "check_against_measurements": "This method missed its check: for six elements, differences between mean shifts were 0.32 V off, where 0.25 was allowed and predicting no change gives 0.44. That supports a large change's direction, and not its size. The other quantities are unchecked. No measured shift was compared for Bi.", "limits": "There is no silicon channel, gate metal or fixed charge, and the layer was put at the interface by hand. The potentials have no explicit long-range electrostatics. PET-MAD's energies favour large dipoles more than r²SCAN's do, so it probably exaggerates differences between layers. The slab's free faces can set its gap. The melt's height is fixed by an assumed volume for each oxide, which the added thickness mostly repeats.", "note": "This is one small glass. Its step scatters from glass to glass by 0.6 to 1.2 V, depending on the layer, so only the mean of many is a prediction. A state's shares are as the DFT code divides it among the atoms, and another division would give other shares.", "zero_of_the_shifts": "The blank only adds HfO₂ to HfO₂, which should shift nothing, yet its vacuum step lies 0.26 ± 0.05 V from that of the stack with no layer, for an unknown cause. So the zero of these shifts is unsure by about that much, and those from the blank were mostly more negative than the measured ones.", "threshold_shift_of_all_cells_V": {"mean": -0.727, "standard_error": 0.077, "cells": 128, "mean_from_the_stack_with_no_layer": -0.463}, "r2SCAN": {"vacuum_step_hafnia_less_silica_eV": -0.259, "slab_gap_eV": 3.498, "highest_filled_state_shares": {"Si": 0.0, "O": 0.92, "Hf": 0.04, "La": 0.01, "Bi": 0.04}, "lowest_empty_state_shares": {"Si": 0.05, "O": 0.47, "Hf": 0.01, "La": 0.02, "Bi": 0.46}, "threshold_shift_V": -1.249, "largest_force_left_eV_per_angstrom": 0.118, "dopants": {"Bi": {"effective_coordination_number": 3.45, "oxygen_bond_angstrom": 2.167, "share_of_its_oxygens_on_Si": 0.57, "share_of_its_oxygens_on_Hf": 0.43}, "La": {"effective_coordination_number": 4.89, "oxygen_bond_angstrom": 2.4, "share_of_its_oxygens_on_Si": 0.17, "share_of_its_oxygens_on_Hf": 0.78}}, "Si_O_Si_bridges": 43, "oxygens_on_one_Si": 10, "O_O_bonds": 0}, "structure_from_the_learned_potentials": {"cell_angstrom": [10.5, 10.5, 30.0], "elements": "Si O O O O O O Si O Si O O Si O Si Si O O O O O O O Si O Si Si Si O Si O O Si O Si O O O Si Si O O O O O O Si Si O O O O O O Si Si O O O O O Si Si O O O O Si O Si O Si O Hf Hf O Hf Hf Hf O O Hf Hf O O Hf Hf O Hf O O O O O O O Hf O Hf Hf O O O Hf O O O O O O Hf O O Hf O O O Hf O O O Hf O O O Hf O Hf O O O O O O O Hf Hf O Hf Hf O O O O O La O O O O Bi O Bi La Bi O O La O La O Bi O O", "tags": "00010101010100010110011010101001110000010110100111100011001011001011111012222121222122121121212221111221221122111111122222211221112121211221211111111111111111111111", "positions_angstrom": [[4.192, 7.309, 6.424], [10.113, 2.678, 7.1], [5.676, 0.878, 5.302], [3.838, 3.286, 10.221], [7.445, 2.252, 6.808], [6.464, 3.41, 11.89], [2.158, 2.069, 6.579], [4.582, 9.497, 11.596], [2.629, 6.923, 6.197], [1.548, 5.829, 14.0], [1.363, 6.406, 8.525], [10.334, 5.46, 10.69], [7.486, 5.762, 8.758], [6.693, 7.176, 8.645], [5.198, 10.013, 6.121], [8.653, 0.277, 9.961], [8.448, 8.192, 6.558], [7.576, 5.168, 10.239], [6.46, 6.087, 12.536], [10.499, 6.681, 6.157], [5.989, 3.708, 5.434], [1.792, 1.814, 11.138], [2.999, 9.211, 11.971], [3.377, 1.341, 7.374], [2.305, 5.254, 10.639], [1.363, 6.176, 6.897], [10.372, 9.917, 13.794], [5.959, 2.256, 6.184], [0.283, 8.182, 17.262], [1.162, 3.162, 7.26], [6.44, 9.789, 7.142], [10.049, 2.9, 11.601], [1.159, 6.196, 10.081], [0.806, 9.381, 15.012], [8.837, 1.728, 7.405], [5.156, 6.067, 6.065], [8.263, 9.516, 8.961], [6.666, 4.734, 7.804], [5.213, 7.354, 9.262], [10.084, 4.479, 11.957], [4.788, 8.552, 5.518], [7.503, 0.462, 11.06], [4.76, 5.908, 9.953], [4.737, 2.256, 7.284], [1.312, 7.697, 10.624], [1.644, 3.34, 8.816], [6.424, 5.077, 6.21], [1.046, 8.017, 15.879], [0.27, 0.925, 13.21], [4.07, 4.854, 12.396], [0.598, 4.745, 13.208], [8.926, 6.031, 8.075], [8.643, 1.626, 9.012], [3.774, 10.405, 6.79], [0.3, 1.461, 11.667], [7.191, 4.865, 11.811], [4.245, 7.67, 8.022], [7.83, 5.786, 5.71], [5.075, 8.554, 10.339], [1.404, 4.589, 6.574], [8.838, 9.854, 14.237], [1.709, 8.243, 12.078], [8.938, 6.659, 6.564], [8.978, 0.225, 6.792], [4.252, 3.239, 16.51], [2.813, 1.052, 8.872], [8.635, 4.769, 12.606], [2.513, 2.373, 9.816], [10.116, 0.355, 10.678], [3.842, 4.873, 10.847], [2.112, 6.998, 13.04], [8.029, 9.513, 7.35], [4.524, 6.808, 20.503], [9.535, 1.528, 24.271], [4.287, 9.362, 23.17], [0.788, 7.923, 24.695], [6.036, 1.527, 24.272], [1.028, 3.212, 18.907], [9.535, 6.778, 24.27], [4.216, 9.557, 21.007], [2.537, 8.245, 22.878], [7.785, 9.365, 23.173], [2.536, 6.775, 24.267], [2.594, 1.789, 18.694], [0.783, 5.482, 24.637], [0.786, 4.111, 23.169], [9.386, 5.384, 20.539], [7.781, 5.484, 24.644], [2.625, 0.596, 20.48], [0.813, 9.629, 20.974], [7.787, 2.677, 24.697], [9.95, 7.215, 19.834], [6.036, 2.997, 22.882], [4.893, 7.367, 17.604], [7.787, 7.926, 24.698], [4.285, 7.923, 24.696], [7.784, 4.114, 23.172], [2.313, 7.171, 19.363], [8.03, 8.327, 19.542], [5.952, 0.524, 20.46], [7.883, 9.629, 21.121], [2.536, 2.995, 22.876], [4.284, 2.674, 24.696], [4.256, 8.361, 19.27], [7.781, 0.235, 24.646], [9.524, 0.276, 22.686], [7.79, 7.816, 17.64], [7.697, 4.235, 21.024], [0.788, 2.673, 24.695], [2.531, 0.271, 22.685], [2.737, 5.587, 20.607], [5.649, 1.486, 18.62], [4.295, 4.353, 21.063], [4.048, 1.488, 17.304], [6.134, 5.134, 18.528], [6.91, 7.85, 15.179], [7.941, 4.837, 16.432], [0.786, 9.361, 23.169], [9.535, 8.249, 22.882], [6.031, 0.274, 22.686], [0.783, 0.232, 24.639], [4.286, 4.112, 23.169], [2.532, 5.52, 22.684], [7.817, 1.527, 20.194], [3.074, 0.468, 15.885], [6.036, 6.775, 24.271], [6.03, 5.524, 22.684], [6.006, 5.384, 20.528], [2.516, 4.529, 18.94], [2.624, 7.794, 16.127], [4.286, 0.232, 24.641], [0.734, 3.337, 16.979], [6.037, 8.248, 22.882], [4.286, 1.542, 20.861], [9.524, 5.524, 22.685], [6.67, 6.375, 16.728], [9.489, 0.534, 20.618], [9.536, 2.999, 22.882], [2.536, 1.526, 24.269], [0.828, 8.562, 19.158], [4.286, 5.481, 24.64], [4.67, 0.584, 11.297], [6.13, 9.292, 19.266], [0.832, 4.642, 20.976], [5.564, 10.457, 16.429], [7.399, 3.059, 18.31], [8.418, 1.827, 16.583], [5.216, 5.622, 15.475], [0.634, 1.698, 20.317], [2.65, 4.953, 14.782], [4.62, 4.004, 14.308], [9.479, 9.801, 18.999], [6.048, 1.895, 10.41], [9.583, 3.497, 15.592], [4.159, 9.32, 15.307], [9.594, 4.069, 19.052], [0.579, 6.601, 15.096], [3.368, 5.594, 17.032], [5.463, 9.08, 12.899], [7.807, 9.974, 16.432], [7.588, 6.689, 20.537], [7.287, 7.997, 13.156], [2.668, 9.677, 18.922], [0.33, 8.918, 12.585]]}, "structure_after_r2SCAN": {"cell_angstrom": [10.5, 10.5, 30.0], "elements": "Si O O O O O O Si O Si O O Si O Si Si O O O O O O O Si O Si Si Si O Si O O Si O Si O O O Si Si O O O O O O Si Si O O O O O O Si Si O O O O O Si Si O O O O Si O Si O Si O Hf Hf O Hf Hf Hf O O Hf Hf O O Hf Hf O Hf O O O O O O O Hf O Hf Hf O O O Hf O O O O O O Hf O O Hf O O O Hf O O O Hf O O O Hf O Hf O O O O O O O Hf Hf O Hf Hf O O O O O La O O O O Bi O Bi La Bi O O La O La O Bi O O", "tags": "00010101010100010110011010101001110000010110100111100011001011001011111012222121222122121121212221111221221122111111122222211221112121211221211111111111111111111111", "positions_angstrom": [[4.192, 7.309, 6.424], [10.113, 2.678, 7.1], [5.676, 0.878, 5.302], [3.899, 3.296, 10.126], [7.445, 2.252, 6.808], [6.594, 3.398, 11.936], [2.158, 2.069, 6.579], [4.67, 9.522, 11.595], [2.629, 6.923, 6.197], [1.664, 5.929, 13.978], [1.363, 6.406, 8.525], [10.388, 5.568, 10.736], [7.486, 5.762, 8.758], [6.693, 7.176, 8.645], [5.198, 10.013, 6.121], [8.701, 0.278, 9.962], [8.448, 8.192, 6.558], [7.589, 5.186, 10.25], [6.516, 6.059, 12.626], [10.499, 6.681, 6.157], [5.989, 3.708, 5.434], [1.876, 1.862, 11.139], [3.084, 9.294, 11.955], [3.377, 1.341, 7.374], [2.332, 5.222, 10.615], [1.363, 6.176, 6.897], [10.501, 9.961, 13.72], [5.959, 2.256, 6.184], [0.458, 8.389, 17.227], [1.162, 3.162, 7.26], [6.44, 9.789, 7.142], [10.146, 2.978, 11.564], [1.228, 6.232, 10.092], [0.97, 9.458, 14.919], [8.837, 1.728, 7.405], [5.156, 6.067, 6.065], [8.263, 9.516, 8.961], [6.666, 4.734, 7.804], [5.213, 7.354, 9.262], [10.175, 4.543, 11.98], [4.788, 8.552, 5.518], [7.586, 0.47, 11.088], [4.779, 5.911, 9.929], [4.737, 2.256, 7.284], [1.471, 7.738, 10.571], [1.644, 3.34, 8.816], [6.424, 5.077, 6.21], [1.178, 8.114, 15.829], [0.381, 0.969, 13.154], [4.142, 4.783, 12.334], [0.69, 4.814, 13.23], [8.926, 6.031, 8.075], [8.643, 1.626, 9.012], [3.774, 10.405, 6.79], [0.371, 1.523, 11.631], [7.268, 4.878, 11.844], [4.245, 7.67, 8.022], [7.83, 5.786, 5.71], [5.109, 8.575, 10.313], [1.404, 4.589, 6.574], [8.976, 9.902, 14.176], [1.818, 8.311, 12.029], [8.938, 6.659, 6.564], [8.978, 0.225, 6.792], [4.371, 3.33, 16.355], [2.813, 1.052, 8.872], [8.722, 4.822, 12.613], [2.558, 2.393, 9.795], [10.185, 0.419, 10.628], [3.876, 4.854, 10.804], [2.21, 7.053, 12.97], [8.029, 9.513, 7.35], [4.716, 7.105, 20.477], [9.708, 1.825, 24.286], [4.461, 9.658, 23.185], [0.962, 8.219, 24.71], [6.209, 1.823, 24.287], [1.284, 3.553, 19.017], [9.708, 7.074, 24.285], [4.379, 9.846, 21.032], [2.71, 8.542, 22.893], [7.958, 9.661, 23.188], [2.71, 7.071, 24.282], [2.774, 2.078, 18.706], [0.956, 5.779, 24.652], [0.96, 4.408, 23.184], [9.563, 5.669, 20.537], [7.954, 5.781, 24.659], [2.782, 0.892, 20.514], [0.94, 9.898, 20.987], [7.96, 2.973, 24.712], [10.112, 7.495, 19.828], [6.21, 3.294, 22.897], [4.963, 7.874, 17.476], [7.961, 8.223, 24.713], [4.459, 8.22, 24.711], [7.958, 4.411, 23.187], [2.466, 7.454, 19.38], [8.185, 8.615, 19.548], [6.129, 0.797, 20.489], [8.068, 9.91, 21.132], [2.71, 3.291, 22.892], [4.457, 2.97, 24.711], [4.379, 8.671, 19.304], [7.955, 0.532, 24.661], [9.698, 0.572, 22.702], [7.911, 8.118, 17.655], [7.87, 4.521, 21.006], [0.962, 2.97, 24.71], [2.705, 0.567, 22.7], [2.944, 5.921, 20.651], [5.834, 1.748, 18.641], [4.494, 4.669, 21.109], [4.257, 1.651, 17.335], [6.248, 5.471, 18.522], [7.07, 8.012, 15.174], [8.116, 5.15, 16.483], [0.96, 9.658, 23.184], [9.708, 8.546, 22.897], [6.205, 0.571, 22.701], [0.956, 0.529, 24.654], [4.459, 4.409, 23.184], [2.706, 5.817, 22.7], [8.002, 1.804, 20.216], [3.309, 0.239, 16.342], [6.21, 7.072, 24.286], [6.204, 5.82, 22.699], [6.188, 5.68, 20.549], [2.842, 4.776, 19.068], [2.721, 7.753, 16.014], [4.46, 0.529, 24.656], [1.206, 3.977, 17.079], [6.21, 8.544, 22.898], [4.457, 1.819, 20.869], [9.697, 5.821, 22.7], [6.833, 6.634, 16.772], [9.678, 0.801, 20.634], [9.709, 3.296, 22.897], [2.71, 1.822, 24.284], [0.972, 8.842, 19.132], [4.459, 5.778, 24.655], [4.782, 0.61, 11.295], [6.277, 9.566, 19.314], [1.018, 4.917, 20.954], [5.941, 10.778, 16.33], [7.593, 3.329, 18.359], [8.783, 2.192, 16.683], [5.335, 5.858, 15.586], [0.815, 1.988, 20.364], [2.804, 5.081, 14.718], [4.877, 4.25, 14.315], [9.648, 10.077, 18.981], [6.144, 1.927, 10.451], [9.915, 3.967, 15.788], [4.539, 9.225, 15.62], [9.792, 4.36, 19.033], [0.635, 6.7, 15.041], [3.418, 5.67, 17.014], [5.56, 9.058, 12.863], [8.096, 10.293, 16.407], [7.769, 6.976, 20.547], [7.383, 8.044, 13.149], [2.791, 9.958, 19.002], [0.414, 8.959, 12.499]]}, "run_times": ["melt and quench of 2 cells with the learned potential PET-MAD, 64 runs (164 atoms): 2,328 to 7,603 s each on 4 vCPUs (AMD EPYC, Intel Xeon).", "r²SCAN relaxation, 128 runs (164 atoms): 131 to 1,027 s each on 16 vCPUs (AMD EPYC, Intel Xeon).", "HSE06 single point, 4 runs (164 atoms): 417 to 1,067 s each on 16 vCPUs (AMD EPYC, Intel Xeon)."]}